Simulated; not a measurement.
{"formula": "SrIrF6", "space_group": "R-3", "property": "dielectric response", "method": {"name": "r²SCAN finite displacements for the vibrations and the Born charges, by forces and Berry phases, and HSE06 perturbation theory for the electronic permittivity, at 0 K, in its magnetic order", "program": "dft", "known_error": "In our tests of this method on magnetic insulators in which HSE06 gave a value, most of them with a U, the electronic permittivity was typically 5% from the measured one (12 crystals, whose mean errors reached 10%), and the static one typically 7% (15, many measured at room temperature, whose mean errors reached 21%), but no tested crystal had a moment on a 4d or 5d metal."}, "notes": ["Perturbation theory here doesn't take r²SCAN with spin, so the electronic permittivity is HSE06's, on the same structure.", "The indices and the reflectance, at normal incidence, hold well below the gap and above the vibrations, and the polarisability is by Clausius and Mossotti's relation. A single permittivity is a mean over directions, and the single index and the reflectance follow from the mean electronic permittivity. The principal indices are listed lowest first, and the birefringence is their spread.", "Tensors have x along a and y in the plane of a and b, and a Born tensor is that of the atom at its site's listed position, with a row for each direction of the field.", "The listed frequencies are harmonic, at Γ and transverse, with each degenerate set given once. Stability away from Γ wasn't calculated.", "The values leave out spin–orbit coupling.", "The remaining notes are on the crystal's structure and ground state.", "With spin–orbit coupling a gap in r²SCAN is usually too narrow, so it needn't be nearer the real one than the gap without.", "The magnetic orders were compared without spin–orbit coupling, which is strong on Ir, and can change which is lowest.", "r²SCAN can choose the wrong magnetic order, or give one to a crystal that really has none."], "caution": "Some of these results are doubtful; see the notes after them.", "structure": {"cell": {"a": 5.365, "c": 15.367}, "sites": [["Sr", "3a", 0, 0, 0], ["Ir", "3b", 0, 0, 0.5], ["F", "18f", 0.0526, 0.3659, 0.2417]], "relaxed_in": "r²SCAN", "starting_structure": "a calculated one, made by putting other elements into a structure from the Materials Project or the Crystallography Open Database and relaxing it with the learned potential PET-OMat"}, "values": {"static_permittivity": 5.07, "electronic_permittivity": 2.26, "ionic_permittivity": 2.81, "refractive_index": 1.5, "principal_refractive_indices": [1.495, 1.495, 1.516], "birefringence": 0.021, "reflectance_below_the_gap": 0.04, "electronic_polarisability_Å3_per_formula_unit": 8.99, "static_permittivity_tensor": [[4.94, 0, 0], [0, 4.94, 0], [0, 0, 5.34]], "electronic_permittivity_tensor": [[2.23, 0, 0], [0, 2.23, 0], [0, 0, 2.3]], "born_charges_e": [{"site": "Sr", "mean": 2.67, "tensor": [[2.56, -0.34, 0], [0.34, 2.56, 0], [0, 0, 2.88]]}, {"site": "Ir", "mean": 3.42, "tensor": [[3.35, 0.16, 0], [-0.16, 3.35, 0], [0, 0, 3.55]]}, {"site": "F", "mean": -1.01, "tensor": [[-0.9, -0.42, 0.49], [-0.48, -1.07, 0.59], [0.52, 0.53, -1.07]]}], "infrared_active_frequencies_cm-1": [123, 133, 193, 238, 281, 293, 542, 554], "permittivity_that_each_adds": [1.23, 0.66, 0.0, 0.03, 0.1, 0.15, 0.42, 0.22], "other_optical_frequencies_cm-1": [93, 157, 206, 218, 372, 622], "highest_polar_longitudinal_frequency_cm-1": 635}, "ground_state": {"method": "r²SCAN", "program": "dft", "energy_above_hull_meV_per_atom": 34, "magnetic_order": "ferromagnetic", "kind_of_order_is_decided_in_this_method": false}, "notes_on_the_results": {"notes": ["Of the 2.81 that the ions add to the mean permittivity, 1.23 comes from the vibration at 123 cm⁻¹ (kinetic energy 65% Sr, 23% F and 12% Ir), 0.66 from that at 133 cm⁻¹ (67% Sr and 23% F) and 0.42 from that at 542 cm⁻¹ (82% F and 18% Ir). The polar vibrations' mean frequency, weighted by what each adds and taken over inverse squares, is 150 cm⁻¹.", "The lowest optical vibration's kinetic energy is 100% F, and the highest one's 100% F.", "Where the gap without exact exchange is narrow or closed, as it is here, HSE06's electronic permittivity can be far off.", "The structure's symmetry forbids piezoelectricity.", "For comparison, the crystal was relaxed again and calculated wholly in PBEsol, with a U of 2.5 eV on Ir. Its volume there is 7.8% larger. Its gap on the k-mesh is then 0.98 eV. That gives a mean electronic permittivity of 2.36 and a static one of 4.96, with the lowest vibration at 77 cm⁻¹. That relaxation, and any run in PBEsol with phonons or Berry phases, count in this record's times, but not in its values.", "The remaining notes are on the crystal's structure and ground state.", "The crystal lies 34 meV per atom above another structure of this formula, one built by analogy with a form of BaIrF₆, in space group P-1.", "The magnetic order is undecided, since the lowest states are too close to rank with confidence.", "The gap depends on the order: in r²SCAN and on the same k-points, another state, with opposed spins and no net moment, has a gap that is 0.09 eV wider.", "Without a U, the gap in r²SCAN of a compound with moments on an open d shell can be several times too narrow.", "Spin–orbit coupling takes the ground state's largest spin moment from 0.52 to 0.33 μB."]}, "run_times": {"this_property": ["r²SCAN finite-difference Γ-point phonons with their ground state (8 atoms, 7×7×7 k-mesh, spin-polarised): 3.0 min on 16 vCPUs (Intel Xeon).", "r²SCAN single point with Berry-phase polarisation (8 atoms, 7×7×7 k-mesh, spin-polarised): 12 s on 4 vCPUs (Intel Xeon).", "r²SCAN single point with Berry-phase polarisation, 8 runs (8 atoms, 7×7×7 k-mesh, spin-polarised): 11 to 43 s each on 16 vCPUs, summing to 3.2 min.", "HSE06 single point (8 atoms, 4×4×4 k-mesh, spin-polarised): 45 s on 16 vCPUs (Intel Xeon).", "HSE06 DFPT permittivity and Born charges with their ground state (8 atoms, 4×4×4 k-mesh, further k-points of its own for the field's response, spin-polarised): 2.5 min on 32 vCPUs (Intel Xeon).", "PBEsol+U single point, 6 runs (8 atoms, spin-polarised): from 6 s (81 k-points) to 15 s (400 k-points) on 4 vCPUs (AMD EPYC), summing to 53 s.", "PBEsol+U search for the lowest filling of the orbitals, 2 runs (8 atoms, 25 k-points, spin-polarised, light settings): 3 to 13 s each on 4 vCPUs (AMD EPYC).", "PBEsol+U relaxation (8 atoms, 196 k-points, spin-polarised, 18 steps): 22 s on 16 vCPUs (AMD EPYC).", "PBEsol+U single point with band energies (8 atoms, 320 k-points, bands at 173 k-points, spin-polarised): 10 s on 16 vCPUs (AMD EPYC).", "PBEsol+U single point with band energies (8 atoms, 320 k-points, bands at 6 k-points, spin-polarised): 12 s on 4 vCPUs (AMD EPYC).", "PBEsol+U DFPT Γ-point phonons, permittivity and Born charges with their ground state (8 atoms, 196 k-points, further k-points of its own for the field's response, spin-polarised): 32 s on 16 vCPUs (AMD EPYC).", "Together these used 3.6 vCPU-hours."]}}